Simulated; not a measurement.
{"formula": "SnIrTe4", "space_group": "C2/m", "property": "Mössbauer parameters", "of": {"nucleus": "119Sn"}, "method": {"name": "r²SCAN+rVV10", "program": "dft", "known_error": "In our tests its isomer shifts missed 27 measured ones by 0.12 mm/s on average, and its splittings were typically a quarter off, and too large for tin(II)."}, "notes": ["The parameters are for atoms at rest. Velocities are for the γ ray of 23.87 keV. The splitting has the sign of eQVzz, for the excited level's tabulated quadrupole moment Q of −132 mb (Stone, IAEA, INDC(NDS)-0833, 2021).", "The isomer shift is against CaSnO₃ or SnO₂, from the density at the nucleus by a straight line that is fitted to the measured shifts of 27 sites. How well it ranks similar crystals hasn't been tested.", "Spin–orbit coupling is left out, which can move the gradients at and beside Sn, Ir and Te. In our tests it moved some heavy elements' by next to nothing, and Bi's in Bi₂Se₃ by over half.", "Where the asymmetry is near 1, the signs and Vzz's axis say little."], "structure": {"cell": {"a": 13.19, "b": 4.08, "c": 7.212, "beta": 120.82}, "sites": [["Sn", "2a", 0, 0, 0], ["Ir", "2d", 0, 0.5, 0.5], ["Te", "4i", 0.1245, 0, 0.7613], ["Te", "4i", 0.3623, 0, 0.6698]], "relaxed_in": "r²SCAN+rVV10", "starting_structure": "a calculated one from the Alexandria database"}, "values": {"sites": {"Sn": {"isomer_shift_mm_per_s": 2.1, "quadrupole_splitting_mm_per_s": 0.59, "Vzz_1e21_V_per_m2": -6.27, "asymmetry": 0.9, "Vzz_axis": "along c"}}}, "ground_state": {"method": "r²SCAN+rVV10", "program": "dft", "energy_above_hull_meV_per_atom": 32, "magnetic_order": "none"}, "notes_on_the_results": {"notes": ["By Löwdin's projections, Sn's valence shell holds 1.50 s and 2.33 p electrons, of which the p orbital along the axis of Vzz holds 0.80 electrons, and the two across it 0.76 each on average. These counts move charge from anions to cations, so they compare only between sites with like neighbours, and to about 0.03 electron. In our tests an imbalance of under 0.2 electron followed the gradient poorly. In a few test crystals an s electron was worth about +3.6 mm/s of shift, and a p electron −0.4."]}, "run_times": {"this_property": ["r²SCAN+rVV10 single point with electric field gradients, 2 runs (6 atoms): 23 s (2,400 k-points) and 24 s (1,280 k-points) on 16 vCPUs (AMD EPYC).", "r²SCAN+rVV10 single point (6 atoms, 540 k-points): 12 s on 16 vCPUs (AMD EPYC).", "Together these used 16 vCPU-minutes."]}}